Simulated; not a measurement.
{"formula": "Zn6Sb", "space_group": "P4/mmm", "property": "electric field gradients and quadrupole couplings", "method": {"name": "r²SCAN", "program": "dft", "known_error": "In our tests on 74 crystals, 83 quadrupole couplings of various elements lay typically 10% from the measured ones, and within 25% four times in five, though small ones can be far off."}, "notes": ["The gradients are for atoms at rest. Vzz is the tensor's principal value of largest size. A coupling is the size of eQVzz/h, for the isotope's tabulated quadrupole moment Q (Stone, IAEA, INDC(NDS)-0833, 2021). A site's number counts its element's sites in the structure's order.", "Spin–orbit coupling is left out, which can move the gradients at and beside Sb. In our tests it moved some heavy elements' by next to nothing, and Bi's in Bi₂Se₃ by over half."], "caution": "Some of these results are doubtful; see the notes after them.", "values": {"sites": {"Zn1": {"Vzz_1e21_V_per_m2": -0.25, "asymmetry": 0.0, "isotope": "67Zn", "quadrupole_coupling_size_MHz": 0.749, "highest_NQR_line_MHz": 0.225}, "Zn2": {"Vzz_1e21_V_per_m2": -1.4, "asymmetry": 0.0, "isotope": "67Zn", "quadrupole_coupling_size_MHz": 4.13, "highest_NQR_line_MHz": 1.24}, "Zn3": {"Vzz_1e21_V_per_m2": -1.53, "asymmetry": 0.05, "isotope": "67Zn", "quadrupole_coupling_size_MHz": 4.5, "highest_NQR_line_MHz": 1.35}, "Sb": {"Vzz_1e21_V_per_m2": 15.0, "asymmetry": 0.0, "Vzz_axis": "along c", "isotope": "121Sb", "quadrupole_coupling_size_MHz": 197, "highest_NQR_line_MHz": 59.0}}}, "structure": {"cell": {"a": 3.991, "c": 7.62}, "sites": [["Zn", "1a", 0, 0, 0], ["Zn", "1c", 0.5, 0.5, 0], ["Zn", "4i", 0, 0.5, 0.236], ["Sb", "1b", 0, 0, 0.5]], "relaxed_in": "r²SCAN", "starting_structure": "a calculated one from the Alexandria database"}, "ground_state": {"method": "r²SCAN", "program": "dft", "energy_above_hull_meV_per_atom": 93, "magnetic_order": "none"}, "notes_on_the_results": {"notes": ["By Löwdin's projections, Sb's p orbital along the axis of Vzz holds 1.39 electrons, and the two across it 1.47 each on average. These counts move charge from anions to cations, so they compare only between sites with like neighbours, and to about 0.03 electron. In our tests an imbalance of under 0.2 electron followed the gradient poorly.", "At Zn1, Zn2 and Zn3, a coarser mesh of k-points may change the gradient by up to a quarter, or by 0.04 × 10²¹ V/m² where it is small."]}, "run_times": {"this_property": ["r²SCAN single point with electric field gradients (7 atoms, 3,150 k-points): 11 s on 16 vCPUs (AMD EPYC).", "r²SCAN single point with electric field gradients (7 atoms, 1,452 k-points): 21 s on 4 vCPUs (AMD EPYC).", "r²SCAN single point (7 atoms, 810 k-points): 20 s on 4 vCPUs (AMD EPYC).", "Together these used 5.7 vCPU-minutes."]}}